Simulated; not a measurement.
{"formula": "Ce3Al", "space_group": "P6_3/mmc", "property": "sound speeds, the Debye temperature, and rough estimates of the thermal conductivity", "method": {"name": "Christoffel's equation for sound, starting from the crystal as relaxed in r²SCAN", "program": "VASP 6.6.1", "in_general": "The elastic constants, from strained cells in the ground state's own method, give the speeds and the Debye temperature. Cahill's model gives the conductivity of a glass, and Slack's formula a rough one for the crystal, with no scattering calculated and the anharmonicity guessed from Poisson's ratio. In our test on 51 measured crystals, with r²SCAN's elastic constants, Slack's was typically off by a factor of 2.6, either way. The ground state's own program gives the stresses. Our own scripts fit the elastic constants to them, and apply the published formulas."}, "structure": {"cell": {"a": 6.771, "c": 5.338}, "sites": [["Ce", "6h", 0.8165, 0.633, 0.25], ["Al", "2c", "1/3", "2/3", 0.25]], "relaxed_in": "r²SCAN", "starting_structure": "a measured one from the Crystallography Open Database"}, "values": {"longitudinal_sound_speed_of_a_polycrystal_in_km/s": null, "shear_sound_speed_of_a_polycrystal_in_km/s": null, "Debye_mean_of_the_sound_speeds_in_km/s": null, "highest_sound_speed_in_any_direction_in_km/s": null, "lowest_sound_speed_in_any_direction_in_km/s": null, "acoustic_impedance_of_a_polycrystal_in_MRayl": null, "Debye_temperature_from_the_elastic_constants_in_K": null, "least_lattice_thermal_conductivity_at_300_K_by_Cahill's_model_in_W/(m_K)": null, "lattice_thermal_conductivity_at_300_K_by_Slack's_formula_in_W/(m_K)": null}, "notes_on_the_results": {"notes": ["Sound, from the elastic constants by VASP's r²SCAN: not settled, since a strained cell's calculation failed."]}, "run_times": {"this_calculation": ["The learned potential PET-OMat, finite-difference Hessian to precondition DFT's relaxation, 3 runs (16 atoms): 11 s each on 4 vCPUs (AMD EPYC), summing to 33 s.", "VASP, r²SCAN relaxation in a fixed cell for the elastic constants, 2 runs (16 atoms, 486 k-points, spin-polarised, 5 steps): 6.0 to 9.8 h each on 32 vCPUs (AMD EPYC).", "VASP, r²SCAN relaxation in a fixed cell for the elastic constants, unfinished (16 atoms, 486 k-points, spin-polarised): 92 min on 32 vCPUs (AMD EPYC).", "Together these used 554 vCPU-hours."]}}